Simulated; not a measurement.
{"formula": "InTa(PO4)2(SO4)", "space_group": "Cc", "property": "point defect", "of": {"defect": "Ta on In's site"}, "method": {"name": "HSE06 supercell at one k-point, with the atoms held where r²SCAN left them after a search in PBEsol, and corrected for its size", "program": "VASP 6.6.1, with our DFT code for the band gap and the permittivities, and pydefect 0.10.1 for the correction"}, "notes": ["Charges from +2 to 0 were calculated, in a supercell of 102 atoms whose images lie 9.4 Å apart. There, at one mean-value k-point, away from Γ, VASP relaxed ten defect structures with PBEsol, and then, with r²SCAN, the best at each charge that the defect held. A relaxation stops, often at its first step in the second functional, once it is predicted to gain under 4 meV more in the first or 8 meV in the second, and that gain is counted. One that runs out of steps may have up to 50 meV left. The size correction (after Kumagai and Oba) uses a static permittivity of 7.8 to 9.2 by axis.", "Where Ta has a partly filled d or f shell, its levels are less sure, since its structures and spins come from semilocal functionals, and a hybrid too can misplace such a shell.", "Only the nearest neighbours are listed, so longer bonds may be left out.", "In such a compound of Ta, HSE06's gap may be too wide as well as too narrow, and the levels' depths err with it.", "The remaining notes are on the crystal's structure and ground state.", "In a wide-gap oxide of Ti, V, Nb, Ta, Mo or W, the gap in r²SCAN is typically 0 to 15% below the measured edge of absorption, by our tests."], "caution": "Some of these results are doubtful; see the notes after them.", "structure": {"cell": {"a": 14.635, "b": 8.496, "c": 9.374, "beta": 121.42}, "sites": [["In", "4a", 0.0069, 0.2463, 0.0179], ["Ta", "4a", 0.2061, 0.2586, 0.6148], ["P", "4a", 0.1078, 0.4658, 0.8152], ["P", "4a", 0.4628, 0.3917, 0.8137], ["S", "4a", 0.2503, 0.0971, 0.3188], ["O", "4a", 0.0242, 0.4351, 0.1765], ["O", "4a", 0.0646, 0.3398, 0.8747], ["O", "4a", 0.0559, 0.1979, 0.4676], ["O", "4a", 0.1796, 0.2073, 0.1891], ["O", "4a", 0.1889, 0.4276, 0.4662], ["O", "4a", 0.1786, 0.3861, 0.7544], ["O", "4a", 0.2391, 0.1082, 0.4679], ["O", "4a", 0.2198, 0.0679, 0.7569], ["O", "4a", 0.3599, 0.122, 0.363], ["O", "4a", 0.3593, 0.2899, 0.7534], ["O", "4a", 0.4443, 0.4489, 0.3622], ["O", "4a", 0.4864, 0.4011, 0.6762]], "relaxed_in": "r²SCAN", "starting_structure": "a calculated one from the Materials Project"}, "values": {"host_band_gap_eV": 5.04, "stable_charges": [2, 1, 0], "further_charges_may_be_stable": true, "transition_levels": [{"charges": "+2/+1", "above_valence_band_eV": 3.72, "below_conduction_band_eV": 1.32}, {"charges": "+1/0", "above_valence_band_eV": null, "below_conduction_band_eV": null}]}, "ground_state": {"method": "r²SCAN", "program": "our DFT code", "energy_above_hull_meV_per_atom": 40, "magnetic_order": "none"}, "notes_on_the_results": {"notes": ["VASP then ran HSE06 on two of the defect's structures and on the perfect cell, with the atoms held. Those are the states that were stable in r²SCAN or might become so, with any other spin that lay lowest in PBEsol but that neither of the two could hold, and the hybrid hasn't tested any other charge. The valence-band top is the perfect cell's highest level, moved by r²SCAN's step from its k-point to the true top, and the gap of 5.0 eV is HSE06's by our DFT code. These values leave out spin–orbit coupling, which narrows the ground state's gap by 0.06 eV.", "As the Fermi level rises through the gap, the defect's charge goes from +2 to +1, then 0. (+2/+1) lies 3.72 eV above the valence-band top and 1.32 eV below the conduction-band bottom. (+1/0) isn't settled: at a charge of 0, a further electron may well be held like the one before it, but this method can't show by how much. It isn't known whether the defect can turn negative.", "Counting from the valence-band top, the study from r²SCAN's energies, in the same gap, has (+2/+1) at 3.10 eV; (+1/0) not settled. That study's energy at a charge of +1 isn't plain r²SCAN's, whose self-interaction tends to spread a carrier. The trapped electron's energy is taken from its orbital, as calculated in the same structure without that carrier. Not all of that study's levels are settled.", "At a charge of +2, it has 6 O at 1.93 to 2.02 Å, where In had 6 O at 2.08 to 2.20 Å. At a charge of +1, with one unpaired electron and 88% of the atoms' spin on one Ta, it has 6 O at 1.93 to 2.01 Å, where In had 6 O at 2.08 to 2.20 Å.", "With self-interaction taken out, the study in r²SCAN traps an electron 1.94 eV from the conduction-band bottom, at a charge of +1. Methods can differ by half an eV or more on such a carrier, even on one structure.", "The remaining notes are on the crystal's structure and ground state.", "The crystal's relaxation moved far from the starting structure."], "on_the_method": {"known_error": "This sort of defect wasn't checked systematically, but donors' levels deeper than 0.1 eV were 0.3 eV from measured ones on average, and anion vacancies' 0.5 eV."}}, "run_times": {"this_property": ["Our DFT code, r²SCAN single point (34 atoms, 24 k-points): 43 s on 4 vCPUs (Intel Xeon).", "Our DFT code, HSE06 single point with band energies (34 atoms, 16 k-points, bands at 1 k-point): 4.8 min on 16 vCPUs (Intel Xeon).", "Our DFT code, r²SCAN single point with band energies (34 atoms, 36 k-points, bands at 4 k-points): 12 s on 16 vCPUs (Intel Xeon).", "Our DFT code, r²SCAN DFPT Γ-point phonons, permittivity and Born charges with their ground state (34 atoms, 24 k-points, further k-points of its own for the field's response): 6.3 min on 16 vCPUs (Intel Xeon).", "pydefect, finite-size charge corrections, 17 runs: 2 to 6 s each on 4 vCPUs, summing to 50 s.", "Its runs, timed or not, include those on the perfect crystal, and the semilocal search for the defect's structures."]}}